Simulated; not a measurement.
{"formula": "Ba5Nb4O15", "space_group": "P-3m1", "property": "relaxed structure and ground state", "method": {"name": "PBE+D3", "program": "dft", "in_general": "The crystal is relaxed with density functional theory in a plane-wave PAW code, using PBE+D3, with spin. That is PBE, a GGA functional, with the D3(BJ) correction for dispersion forces. DFT starts from a learned potential's guess (PET-MAD or PET-OMat) where that lies near the starting structure, and from the starting structure too where the guess goes far. A few collinear magnetic orders are tried wherever a moment survives, and the relaxation keeps the starting symmetry unless such an order lowers it. All this is at 0 K, for perfectly ordered crystals, without zero-point energy, spin–orbit coupling or a Hubbard U."}, "values": {"volume_Å3_per_atom": 14.35, "density_g_per_cm3": 6.26, "formation_energy_eV_per_atom": -2.996, "band_gap_eV": 2.78, "least_direct_gap_eV": 2.81, "magnetic_order": "none"}, "structure": {"cell": {"a": 5.806, "c": 11.801}, "sites": [["Ba", "1a", 0, 0, 0], ["Ba", "2d", "1/3", "2/3", 0.209], ["Ba", "2d", "1/3", "2/3", 0.5709], ["Nb", "2c", 0, 0, 0.3176], ["Nb", "2d", "1/3", "2/3", 0.8948], ["O", "3e", 0.5, 0, 0], ["O", "6i", 0.1643, 0.8357, 0.3881], ["O", "6i", 0.1691, 0.8309, 0.8077]], "relaxed_in": "PBE+D3", "starting_structure": "a measured one from the Crystallography Open Database", "before_relaxation": {"space_group": "P-3m1", "cell": {"a": 5.795, "c": 11.788}, "sites": [["Ba", "1a", 0, 0, 0], ["Ba", "2d", "1/3", "2/3", 0.2086], ["Ba", "2d", "1/3", "2/3", 0.5728], ["Nb", "2c", 0, 0, 0.3187], ["Nb", "2d", "1/3", "2/3", 0.8959], ["O", "3e", 0.5, 0, 0], ["O", "6i", 0.163, 0.837, 0.3858], ["O", "6i", 0.1707, 0.8293, 0.8065]]}}, "measured": ["Measured at 298 K: a = 5.795 Å and c = 11.788 Å (Hojamberdiev et al., Dalton Transactions, 2016; COD 7039788). The relaxed volume is 0.5% larger. In the measured cell, the relaxed fractional coordinates put every atom within 0.03 Å of its measured place."], "notes_on_the_results": {"notes": ["Relaxed Ba₅Nb₄O₁₅: space group P-3m1, 24 atoms in the primitive cell, 14.35 Å³ per atom, 6.26 g/cm³", "Neighbours: Ba1 and Ba2 have 12 O at 2.71 to 2.98 Å [BaO₁₂ cuboctahedron]. Ba3 has 12 O (3 at 2.75, 6 at 2.94 and 3 at 3.25 Å) [BaO₁₂ anticuboctahedron]. Nb1 has 6 O (3 at 1.85 and 3 at 2.25 Å) [NbO₆ octahedron, uneven bonds, angles 82 to 101°]. Nb2 has 6 O (3 at 1.95 and 3 at 2.09 Å) [NbO₆ octahedron, angles 88 to 95°]. O1 has 2 Nb at 2.09 Å (180° apart) and 4 Ba (2 at 2.90 and 2 at 2.98 Å). O2 has 1 Nb at 1.85 Å and 4 Ba (1 at 2.71, 1 at 2.75 and 2 at 2.94 Å). O3 has 2 Nb at 1.95 and 2.25 Å (171° apart) and 4 Ba (1 at 2.84, 2 at 2.91 and 1 at 3.25 Å). The shortest Ba–Nb distance is 3.57 Å and Ba–Ba 3.75 Å.", "Formation energy: −2.996 eV per atom, from bcc Ba (space group Im-3m), bcc Nb (space group Im-3m) and O₂ molecules.", "Magnetism: no moments survive from a start with parallel spins.", "Band gap (PBE+D3): 2.78 eV, indirect, from A to Γ. At their nearest, the two edges' k-points lie 0.27 Å⁻¹ apart. The least direct gap is 2.81 eV, at Γ."]}, "run_times": {"this_calculation": ["PBE+D3 single point, 2 runs (24 atoms): 10 s (196 k-points) and 13 s (36 k-points, spin-polarised) on 4 vCPUs (AMD EPYC).", "PBE+D3 relaxation (24 atoms, 36 k-points, 9 steps): 36 s on 4 vCPUs (AMD EPYC).", "PBE+D3 single point with band energies (24 atoms, 36 k-points, bands at 46 k-points): 5 s on 16 vCPUs (AMD EPYC).", "PBE+D3 single point with band energies (24 atoms, 36 k-points, bands at 24 k-points): 12 s on 4 vCPUs (AMD EPYC).", "s-dftd3, D3 dispersion energies at several volumes (24 atoms): 1 s on 4 vCPUs (Intel Xeon).", "Together these used 6.1 vCPU-minutes."]}}